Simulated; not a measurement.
{"formula": "La4O4S3", "space_group": "Amm2", "property": "Pockels effect", "method": {"name": "r²SCAN perturbation theory for χ⁽²⁾, the Raman tensors, the Born charges and the vibrations at Γ, in a clamped cell at 0 K and at low optical frequency", "program": "The DFT code, with our own scripts for combining those by Veithen, Gonze and Ghosez's formula", "known_error": "In our tests on ten bulk crystals with gaps over 1.5 eV in r²SCAN, a main entry was typically 16% from the measured one and 0.6 to 1.3 times it, but three or four times off against films of AlN and GaN, and other entries were rougher."}, "notes": ["r is in Voigt's notation, with x, y and z along a, b and c. Symmetry gives the entries that aren't listed, and all change sign in the inverted crystal.", "Each largest value is over all polarisations of the light and directions of the field. The field's sense, which isn't given, is the one that makes r positive, and its parts' signs follow that.", "A field E changes the refractive index n by −n³rE/2.", "The remaining notes are on the crystal's structure and ground state.", "The gap in r²SCAN is typically 20 to 30% too narrow, by our tests."], "values": {"largest_r_pm_per_V": 2.24, "largest_n3r_pm_per_V": 36.6, "largest_n3r_over_the_permittivity_along_the_field_pm_per_V": 2.87, "of_the_largest_r": {"light_polarised": "along a", "field": "along c", "electrons_part_pm_per_V": 0.71, "ions_part_pm_per_V": 1.53, "clamped_permittivity_along_the_field": 12.7, "vibrations_that_give_most": [{"frequency_cm-1": 408, "part_pm_per_V": -2.14, "kinetic_energy": "96% on S"}, {"frequency_cm-1": 165, "part_pm_per_V": 1.64, "kinetic_energy": "50% on S and 48% on La"}, {"frequency_cm-1": 433, "part_pm_per_V": 1.6, "kinetic_energy": "86% on O"}]}, "r_pm_per_V": {"r13": 2.24, "r33": 1.57, "r51": 0.89, "r23": -0.3, "r42": -0.12}, "electrons_parts_pm_per_V": {"r13": 0.71, "r33": 0.46, "r51": 0.98, "r23": -0.06, "r42": -0.06}, "ions_parts_pm_per_V": {"r13": 1.53, "r33": 1.11, "r51": -0.1, "r23": -0.24, "r42": -0.06}, "refractive_indices_for_light_polarised": {"along a": 2.537, "along b": 2.231, "along c": 2.154}}, "structure": {"cell": {"a": 8.478, "b": 4.038, "c": 12.91}, "sites": [["La", "2a", 0, 0, 0], ["La", "2b", 0.5, 0, 0.0188], ["La", "4c", 0.2349, 0, 0.6938], ["O", "2a", 0, 0, 0.5921], ["O", "2b", 0.5, 0, 0.6209], ["O", "4c", 0.2435, 0, 0.0922], ["S", "2a", 0, 0, 0.3158], ["S", "4c", 0.3732, 0, 0.3573]], "relaxed_in": "r²SCAN", "starting_structure": "a calculated one, made by putting other elements into a structure from the Materials Project or the Crystallography Open Database and relaxing it with the learned potential PET-OMat"}, "ground_state": {"method": "r²SCAN", "program": "dft", "energy_above_hull_meV_per_atom": 1, "magnetic_order": "none"}, "notes_on_the_results": {"notes": ["The electrons' response keeps r²SCAN's own gap, which is about 3.0 eV on its k-mesh, though a mesh can miss the band edges. The cell is clamped, as above its acoustic resonances, so the part that a piezoelectric strain adds is left out.", "The product n³r is largest for about the same light and field as r.", "The ratio of n³r to the clamped permittivity along the field is largest for about the same light and field as r."]}, "run_times": {"this_property": ["r²SCAN DFPT Raman tensors and χ⁽²⁾ with their ground state (11 atoms, 108 k-points, 500-point k-mesh for the density and further k-points of its own for the field's response): 4.2 min on 16 vCPUs (AMD EPYC).", "r²SCAN DFPT Γ-point phonons, permittivity and Born charges with their ground state (11 atoms, 80 k-points, 300-point k-mesh for the density and further k-points of its own for the field's response): 77 s on 16 vCPUs (AMD EPYC).", "Together these used 88 vCPU-minutes."]}}